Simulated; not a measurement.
{"formula": "Bi2MnGaO6", "space_group": "P1", "property": "electronic permittivity and Born charges", "method": {"name": "HSE06 perturbation theory, with the ions held, on the structure from r²SCAN+U (U = 1.7 eV on Mn), in its magnetic order", "program": "dft", "known_error": "In our tests of HSE06 on 15 magnetic insulators, beside four in which it gave no value or didn't finish, the electronic permittivity was typically 6% from the measured one, and no crystal's mean error was much over 10%, except in two compounds of Eu, whose values were 20 and 51% too high."}, "notes": ["The indices and the reflectance, at normal incidence, hold well below the gap and above the vibrations, and the polarisability is by Clausius and Mossotti's relation. A single permittivity is a mean over directions, and the single index and the reflectance follow from the mean electronic permittivity. The principal indices are listed lowest first, and the birefringence is their spread.", "Tensors have x along a and y in the plane of a and b, and a Born tensor is that of the atom at its site's listed position, with a row for each direction of the field. An element's sites are numbered in the structure's order.", "The structure's stability wasn't tested in HSE06.", "The values leave out spin–orbit coupling.", "The remaining notes are on the crystal's structure and ground state.", "In our tests on oxides, the gap in r²SCAN with a U missed measured ones by 0.5 eV on average, and was about as often too wide as too narrow.", "r²SCAN+U can choose the wrong magnetic order, or give one to a crystal that really has none."], "caution": "Some of these results are doubtful; see the notes after them.", "values": {"electronic_permittivity": 5.64, "refractive_index": 2.38, "principal_refractive_indices": [2.265, 2.407, 2.449], "birefringence": 0.183, "reflectance_below_the_gap": 0.166, "electronic_polarisability_Å3_per_formula_unit": 18.0, "electronic_permittivity_tensor": [[5.97, 0.04, -0.08], [0.04, 5.78, -0.13], [-0.08, -0.13, 5.16]], "born_charges_e": [{"site": "Bi1", "mean": 4.58, "tensor": [[4.64, -0.15, 0.45], [0.15, 4.8, -0.06], [0.02, -0.22, 4.29]]}, {"site": "Bi2", "mean": 4.58, "tensor": [[5.06, 0.36, -0.56], [-0.12, 4.49, -0.35], [-0.16, -0.2, 4.2]]}, {"site": "Mn", "mean": 3.36, "tensor": [[3.81, -0.03, 0.03], [0.08, 3.54, -0.08], [-0.09, -0.07, 2.74]]}, {"site": "Ga", "mean": 3.73, "tensor": [[3.83, -0.16, -0.13], [0.15, 3.87, -0.13], [-0.15, -0.06, 3.48]]}, {"site": "O1", "mean": -2.64, "tensor": [[-3.05, 0.63, -0.25], [0.72, -2.07, -0.01], [-0.12, -0.22, -2.82]]}, {"site": "O2", "mean": -2.76, "tensor": [[-2.75, 0.58, 0.16], [0.56, -2.95, 0.19], [0.36, 0.38, -2.58]]}, {"site": "O3", "mean": -2.79, "tensor": [[-2.98, -0.62, -0.13], [-0.75, -2.93, 0.03], [-0.25, 0.23, -2.45]]}, {"site": "O4", "mean": -2.71, "tensor": [[-3.08, 0.07, -0.05], [0.03, -3.01, 0.21], [0.08, 0.16, -2.04]]}, {"site": "O5", "mean": -2.73, "tensor": [[-3.07, -0.15, 0.42], [-0.09, -3.16, 0.36], [0.05, 0.17, -1.96]]}, {"site": "O6", "mean": -2.61, "tensor": [[-2.41, -0.52, 0.05], [-0.74, -2.57, -0.16], [0.27, -0.17, -2.86]]}]}, "structure": {"cell": {"a": 5.39, "b": 5.477, "c": 5.622, "alpha": 118.25, "beta": 117.44, "gamma": 90.56}, "sites": [["Bi", "1a", 0, 0, 0], ["Bi", "1a", 0.4783, 0.4956, 0.9888], ["Mn", "1a", 0.7627, 0.3367, 0.5541], ["Ga", "1a", 0.273, 0.8328, 0.5583], ["O", "1a", 0.0665, 0.1557, 0.5666], ["O", "1a", 0.106, 0.6539, 0.113], ["O", "1a", 0.4462, 0.1094, 0.0482], ["O", "1a", 0.5382, 0.6084, 0.6535], ["O", "1a", 0.6004, 0.1266, 0.6665], ["O", "1a", 0.9668, 0.6432, 0.5616]], "relaxed_in": "r²SCAN+U (U = 1.7 eV on Mn)", "starting_structure": "a calculated one from the Alexandria database"}, "ground_state": {"method": "r²SCAN+U", "program": "dft", "energy_above_hull_meV_per_atom": 48, "magnetic_order": "ferromagnetic"}, "notes_on_the_results": {"notes": ["Where the gap without exact exchange is narrow or closed, as it is here, HSE06's electronic permittivity can be far off. In our test on PbS, as HSE06 relaxed it, it was 24% too low.", "The remaining notes are on the crystal's structure and ground state.", "The gap depends on the magnetic order: on the k-points of the final runs in r²SCAN+U, an order with opposed spins at +3.8 meV per Mn has a gap about 0.4 eV wider than the given order's."]}, "run_times": {"this_property": ["HSE06 single point (10 atoms, 4×4×4 k-mesh, spin-polarised): 4.9 min on 16 vCPUs (Intel Xeon).", "HSE06 DFPT permittivity and Born charges with their ground state (10 atoms, 4×4×4 k-mesh, further k-points of its own for the field's response, spin-polarised): 14 min on 16 vCPUs (Intel Xeon).", "Together these used 5.1 vCPU-hours."]}}